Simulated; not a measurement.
{"formula": "DyH2", "space_group": "Fm-3m", "property": "optical response and colour of a metal", "method": {"name": "r²SCAN", "program": "our DFT code", "known_error": "In our tests on 21 metals, its reflectance near 633 nm missed the measured one by 4 percentage points in the median, but by 19 to 28 in copper, TiN and AuAl₂, and in an earlier test by 38 in VN."}, "notes": ["The spectrum is that of independent particles, without local fields or spin–orbit coupling. The free electrons' damping isn't calculated, but taken as 0.1 eV. The transitions between bands are smeared by 0.1 eV, and their lifetimes, which would smooth peaks and dips, are left out.", "A reflectance is a flat surface's at normal incidence, and the colour is that of its mirror reflection in daylight. They and ε are means over polarisations. The film is free-standing and has that mean ε, and the sunlight is AM1.5G. The sphere is far smaller than the wavelength, and a value for a range is a mean over photon energy. The dip is the lowest clear local minimum from 390 to 750 nm, and its place is only rough.", "The 4f electrons of Dy are held in the core, so every transition from or to them is missing.", "The lowest plasmon is taken as the first energy at which ε₁ rises through zero with an ε₂ under 2, or under 5 if that zero is sharp. The strongest peak of energy loss can lie far higher.", "The remaining notes are on the crystal's structure and ground state.", "Dy is calculated as trivalent, with its 4f electrons held in the core, so their moment and levels are left out. Its PAW file is pslibrary's, regenerated with an added f projector that was set by agreement with VASP."], "values": {"unscreened_plasma_energy_of_free_electrons_eV": 4.84, "lowest_plasmon_eV": 1.72, "interband_onset_eV": 2.16, "width_of_clear_window_above_plasmon_eV": 0.44, "reflectance_percent": {"450 nm": 29, "550 nm": 20, "633 nm": 7, "650 nm": 4}, "permittivity_at_633_nm": {"ε1": 2.8, "ε2": 0.34}, "dip_in_reflectance": {"wavelength_nm": 680, "reflectance_percent": 1}, "interband_ε2": {"0.5 eV": 0.0, "0.75 eV": 0.0, "1 eV": 0.0, "1.25 eV": 0.0, "1.5 eV": 0.0, "2 eV": 0.08, "3 eV": 7.4, "5 eV": 4.7}, "colour_CIELAB": {"L*": 50, "a*": -12, "b*": -17, "C*": 21}, "sunlight_absorbed_by_an_opaque_piece_percent": 48, "daylight_through_a_10_nm_film_percent": 76, "absorption_of_a_small_sphere_in_water_um2_per_um3": {"400 to 700 nm": 8.6, "700 to 1350 nm": 32}, "mean_interband_ε2_from_800_to_2500_nm": 0.0}, "structure": {"cell": {"a": 5.181}, "sites": [["Dy", "4a", 0, 0, 0], ["H", "8c", 0.25, 0.25, 0.25]], "relaxed_in": "r²SCAN", "starting_structure": "a measured one from the Crystallography Open Database"}, "ground_state": {"method": "r²SCAN", "program": "our DFT code", "energy_above_hull_meV_per_atom": 0, "magnetic_order_without_4f_moments": "none"}, "notes_on_the_results": {"notes": ["With the transitions between bands, the lowest plasmon lies at 1.72 eV, where the mean ε₁ rises through zero and ε₂, with the free electrons' part, is 0.46.", "Up to 8 eV, the mean ε₂ of the transitions between bands has local peaks of 12 at 3.3 eV, 6.0 at 5.3 eV and 3.7 at 7.3 eV. It first reaches 1 at 2.16 eV. It stays under 1 from the plasmon up to 2.16 eV, which is a clear window of 0.44 eV.", "Between 0.5 and 5 eV, a small sphere of it in water absorbs with its most prominent peak at 1.47 eV, where its cross-section for each volume is 210 μm² per μm³ and ε is −3.4 + 0.74i. The sphere's plasmon needs ε₁ near −3.5 and a small ε₂."]}, "run_times": {"this_property": ["Our DFT code, r²SCAN single point with independent-particle optics (3 atoms, 12×12×12 k-mesh, 18 empty bands): 28 s on 4 vCPUs (AMD EPYC)."]}}